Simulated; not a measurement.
{"series": "A metal's adatom takes a ligand from the terrace and desorbs (the element that it takes: Cl; the atoms of that element that it already has: 3; its other ligands, which are O atoms: 1; the atoms of that element on the cell's terrace: 1)", "what_changes": "the metal and its face", "about": "These values are gathered from the members' own records, and the series may have further members that aren't given here. A pair of members is compared in the methods that have both. The methods disagree on it if two put it in opposite orders, each by more than any stated margin, and it's otherwise too close to tell if one is within that margin. Signs are counted likewise. A percentage is null where the mean size is within the margin. Agreement between methods doesn't show that they're right.", "quantities": [{"quantity": "the reaction energy of the ligand's uptake, to the lowest adsorbed product found, in eV", "methods_and_checks": ["Plane-wave PAW DFT on slabs in the DFT code, with no zero-point terms. A learned potential proposed the structures, r²SCAN+rVV10 converged them, and any other method is a single point on those. This sort of step hasn't been checked against measurements. In a related check of 14 measured bonds of H, O, Cl and I atoms to metals, r²SCAN+rVV10 overbound by a mean 12% (28% in the four with a halogen), where RPBE erred by 5%. RPBE has no dispersion term, so can put a state that dispersion binds, as it does a large adsorbed molecule, far too high. The methods' agreement is therefore also counted without it."], "members": [{"member": "Mo on Mo(110)", "note": "It counts from a form of the surface 0.12 eV below the prepared one. One of its adsorbed product's ligands still sits in a hollow of the terrace.", "r²SCAN+rVV10": 1.17, "rev-vdW-DF2": 1.1, "RPBE": 0.91}, {"member": "W on W(110)", "note": "Its own record lists a doubt. It counts from a form of the surface 0.27 eV below the prepared one.", "r²SCAN+rVV10": 1.69, "rev-vdW-DF2": 1.66, "RPBE": 1.91}], "agreement": {"margin": 0.03, "all methods but RPBE": {"on_each_member's_sign": {"agree": 2, "disagree": 0}, "on_each_pair's_order": {"agree": 1, "disagree": 0}}, "all methods": {"on_each_member's_sign": {"agree": 2, "disagree": 0}, "on_each_pair's_order": {"agree": 1, "disagree": 0}}, "rev-vdW-DF2 against r²SCAN+rVV10": {"on_each_member's_sign": {"agree": 2, "disagree": 0}, "on_each_pair's_order": {"agree": 1, "disagree": 0}, "mean_difference": -0.05, "mean_absolute_difference_as_percent_of_the_mean_size": 3.5, "mean_absolute_difference_in_changes_between_members_as_percent_of_their_mean_size": 7.7}, "RPBE against r²SCAN+rVV10": {"on_each_member's_sign": {"agree": 2, "disagree": 0}, "on_each_pair's_order": {"agree": 1, "disagree": 0}, "mean_difference": -0.02, "mean_absolute_difference_as_percent_of_the_mean_size": 16.8, "mean_absolute_difference_in_changes_between_members_as_percent_of_their_mean_size": 92.3}}}, {"quantity": "the desorption energy of the lowest adsorbed product found, in eV", "methods_and_checks": ["Plane-wave PAW DFT on slabs in the DFT code, with no zero-point terms. A learned potential proposed the structures, r²SCAN+rVV10 converged them, and any other method is a single point on those. This sort of step hasn't been checked against measurements. In a related check of 14 measured bonds of H, O, Cl and I atoms to metals, r²SCAN+rVV10 overbound by a mean 12% (28% in the four with a halogen), where RPBE erred by 5%. RPBE has no dispersion term, so can put a state that dispersion binds, as it does a large adsorbed molecule, far too high. The methods' agreement is therefore also counted without it."], "members": [{"member": "Mo on Mo(110)", "note": "One of its adsorbed product's ligands still sits in a hollow of the terrace.", "r²SCAN+rVV10": 6.79, "rev-vdW-DF2": 6.07, "RPBE": 3.87}, {"member": "W on W(110)", "note": "Its own record lists a doubt.", "r²SCAN+rVV10": 4.91, "rev-vdW-DF2": 4.31, "RPBE": 2.12}], "agreement": {"margin": 0.03, "all methods but RPBE": {"on_each_member's_sign": {"agree": 2, "disagree": 0}, "on_each_pair's_order": {"agree": 1, "disagree": 0}}, "all methods": {"on_each_member's_sign": {"agree": 2, "disagree": 0}, "on_each_pair's_order": {"agree": 1, "disagree": 0}}, "rev-vdW-DF2 against r²SCAN+rVV10": {"on_each_member's_sign": {"agree": 2, "disagree": 0}, "on_each_pair's_order": {"agree": 1, "disagree": 0}, "mean_difference": -0.66, "mean_absolute_difference_as_percent_of_the_mean_size": 11.3, "mean_absolute_difference_in_changes_between_members_as_percent_of_their_mean_size": 6.4}, "RPBE against r²SCAN+rVV10": {"on_each_member's_sign": {"agree": 2, "disagree": 0}, "on_each_pair's_order": {"agree": 1, "disagree": 0}, "mean_difference": -2.85, "mean_absolute_difference_as_percent_of_the_mean_size": 48.8, "mean_absolute_difference_in_changes_between_members_as_percent_of_their_mean_size": 6.9}}}, {"quantity": "the reaction energy, to the product in the gas, in eV", "methods_and_checks": ["Plane-wave PAW DFT on slabs in the DFT code, with no zero-point terms. A learned potential proposed the structures, r²SCAN+rVV10 converged them, and any other method is a single point on those. This sort of step hasn't been checked against measurements. In a related check of 14 measured bonds of H, O, Cl and I atoms to metals, r²SCAN+rVV10 overbound by a mean 12% (28% in the four with a halogen), where RPBE erred by 5%. RPBE has no dispersion term, so can put a state that dispersion binds, as it does a large adsorbed molecule, far too high. The methods' agreement is therefore also counted without it."], "members": [{"member": "Mo on Mo(110)", "note": "It counts from a form of the surface 0.12 eV below the prepared one. One of its adsorbed product's ligands still sits in a hollow of the terrace.", "r²SCAN+rVV10": 7.96, "rev-vdW-DF2": 7.18, "RPBE": 4.78}, {"member": "W on W(110)", "note": "Its own record lists a doubt. It counts from a form of the surface 0.27 eV below the prepared one.", "r²SCAN+rVV10": 6.6, "rev-vdW-DF2": 5.97, "RPBE": 4.03}], "agreement": {"margin": 0.03, "all methods but RPBE": {"on_each_member's_sign": {"agree": 2, "disagree": 0}, "on_each_pair's_order": {"agree": 1, "disagree": 0}}, "all methods": {"on_each_member's_sign": {"agree": 2, "disagree": 0}, "on_each_pair's_order": {"agree": 1, "disagree": 0}}, "rev-vdW-DF2 against r²SCAN+rVV10": {"on_each_member's_sign": {"agree": 2, "disagree": 0}, "on_each_pair's_order": {"agree": 1, "disagree": 0}, "mean_difference": -0.705, "mean_absolute_difference_as_percent_of_the_mean_size": 9.7, "mean_absolute_difference_in_changes_between_members_as_percent_of_their_mean_size": 11.0}, "RPBE against r²SCAN+rVV10": {"on_each_member's_sign": {"agree": 2, "disagree": 0}, "on_each_pair's_order": {"agree": 1, "disagree": 0}, "mean_difference": -2.87, "mean_absolute_difference_as_percent_of_the_mean_size": 39.5, "mean_absolute_difference_in_changes_between_members_as_percent_of_their_mean_size": 44.9}}}]}